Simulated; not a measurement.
{"material": "amorphous Bi₆₂Si₂₅Ti₁₃ oxide", "family": "optical oxide films and glasses", "design": {"base": "Bi", "second": "Si", "second_percent": 25, "third": "Ti", "third_percent": 13, "fourth": null, "fourth_percent": 0}, "nominal_atomic_percent": {"Bi": 23.05, "O": 62.83, "Si": 9.29, "Ti": 4.83}, "method": "One cell of this glass, which learned potentials quenched from the melt and DFT then relaxed. One cell's values scatter about the glass's. Springs kept the hot anions from pairing. So fast a quench leaves more disorder than a real glass has, and the composition may really crystallise or unmix. VASP then calculated the cells in r²SCAN+rVV10 at one k-point, without spin. A cell counts as relaxed if no force is over 0.15 eV/Å. A learned potential proposes how the ions follow a strain or a field, and directions in which it slides are pinned. That can leave one cell's modulus a fifth too high. The moduli are Voigt's averages, an upper bound. Neighbours are counted within 1.32 times the cation's usual distance to its three nearest anions, and their means are over the cations. The mean bond length averages each kind of bond's median. The formation energy is from the elements' crystals and molecules, whose runs had their own cutoff and k-meshes, with no correction. The electrons' responses are plain r²SCAN's. ε∞ and the Born charges are from our DFT code, by perturbation theory on a 3×3×3 mesh, and the ions' part of κ from its r²SCAN+rVV10 forces at one k-point. For the charges and the ions' part, our DFT code first relaxed each cell's atoms and volume again, in r²SCAN+rVV10. ε∞, the other values and any relaxed structure shown are of the cells as VASP had relaxed them. The spectrum is VASP's, of independent electrons on a 2×2×2 mesh, with the empty bands raised by HSE06's shift. Tauc's line is fitted where α is 30,000 to 200,000 per cm, and no gap is given where it ends well below the cells' lowest transitions. The index is at 633 nm, from our DFT code's ε∞, with that spectrum's dispersion.", "check_against_measurements": {"summary": "Against measurements on dense films and bulk glasses of oxides and oxynitrides, this method's mean error, and its root-mean-square error in a change, were: density 1% low and 5% (45 cases); Young's modulus 18% low and 21% (29 cases); index 1% high and 3% (34 cases); dielectric constant κ 3% low and 37% (76 cases); Tauc gap 13% low and 23% (31 cases, and 1 with no value). Over amorphous materials of all sorts, they were 1% high and 2% for 50 bond lengths, and 1% high and 13% for 53 coordination numbers. No formation energy or thermal conductivity was compared. Those cases had ε∞, the Born charges and the forces from VASP, so the index and κ with our DFT code's haven't been compared with measurements.", "properties": {"density": {"bar": "met", "least_change_taken_as_resolved": "12%"}, "Young's modulus": {"bar": "missed, with an error in a change of 21% (23% among films), against a bar of 11% and 64% for predicting no change", "least_change_taken_as_resolved": "26%"}, "refractive index": {"bar": "missed, with an error in a change of 4.1% among films, against a bar of 3.5% and 19% for predicting no change", "least_change_taken_as_resolved": "7%"}, "dielectric constant κ": {"bar": "missed, with an error in a change of 37% (45% among films), against a bar of 15% and 90% for predicting no change", "least_change_taken_as_resolved": "57%"}, "Tauc gap": {"bar": "missed, with an error in a change of 23%, against a bar of 9% and 39% for predicting no change", "least_change_taken_as_resolved": "26%"}, "mean bond length": {"bar": "missed, with an error in a change of 2.7% among films, against a bar of 2% and 22% for predicting no change", "least_change_taken_as_resolved": "4%"}, "mean coordination number": {"bar": "missed, with an error in a change of 13% (15% among films), against a bar of 10% and 69% for predicting no change", "least_change_taken_as_resolved": "17%"}}}, "atoms_in_the_cell": {"Bi": 22, "O": 61, "Si": 9, "Ti": 5}, "density_g_per_cm3": 7.052, "youngs_modulus_gpa": 70.405, "mean_coordination": 5.167, "mean_bond_length_angstrom": 2.109, "formation_energy_ev_per_atom": -2.096, "static_dielectric_constant": 31.914, "refractive_index": 2.252, "tauc_gap_ev": 3.728, "bulk_modulus_gpa": 55.875, "shear_modulus_gpa": 27.289, "electronic_dielectric_constant": 4.783, "hse06_gap_between_levels_at_gamma_ev": 3.736, "failures": [], "structure_from_the_learned_potential": {"cubic_cell_side_angstrom": 11.429, "positions_angstrom": {"Bi": [[4.216, 10.641, 0.445], [9.297, 1.406, 0.795], [6.195, 2.672, 2.141], [11.141, 9.299, 1.175], [0.964, 5.19, 1.46], [0.272, 4.524, 5.168], [3.214, 0.03, 8.672], [6.906, 4.902, 9.049], [5.848, 8.838, 7.452], [3.623, 0.762, 3.588], [4.287, 3.053, 10.301], [0.517, 7.791, 7.431], [8.702, 5.907, 6.35], [11.353, 0.245, 4.513], [5.993, 2.313, 6.865], [9.01, 9.566, 7.187], [1.373, 1.326, 0.958], [3.751, 5.614, 7.151], [9.543, 1.784, 8.098], [9.084, 5.772, 2.885], [4.525, 6.166, 1.114], [7.716, 9.674, 2.919]], "O": [[2.549, 5.436, 11.084], [7.385, 6.04, 4.527], [7.857, 10.663, 5.438], [10.093, 10.972, 8.38], [8.878, 1.253, 10.138], [4.785, 10.413, 3.813], [11.057, 6.055, 6.51], [2.486, 11.204, 1.945], [7.214, 1.067, 8.095], [11.16, 5.447, 3.178], [9.561, 7.858, 3.101], [7.072, 1.453, 0.486], [8.995, 10.03, 0.995], [7.866, 0.436, 3.107], [0.452, 8.041, 4.283], [2.088, 6.033, 4.788], [5.199, 4.092, 0.824], [1.893, 6.937, 2.235], [5.867, 6.796, 7.46], [10.838, 9.47, 6.024], [8.417, 8.212, 10.592], [10.203, 10.071, 3.678], [1.331, 10.389, 8.439], [4.72, 1.174, 1.857], [5.26, 6.766, 10.62], [2.719, 2.133, 8.65], [4.763, 4.442, 8.59], [7.062, 1.839, 5.148], [4.718, 9.111, 9.216], [2.049, 4.875, 8.458], [5.681, 8.086, 4.431], [6.591, 9.351, 1.016], [0.131, 3.083, 7.119], [7.249, 10.548, 10.23], [10.062, 7.928, 8.318], [9.114, 3.704, 9.084], [9.123, 7.911, 5.491], [0.101, 1.294, 2.695], [11.287, 0.171, 0.13], [3.487, 8.523, 0.006], [0.142, 1.48, 9.237], [0.19, 4.029, 10.018], [3.082, 7.088, 9.133], [3.018, 8.429, 3.991], [10.773, 7.276, 0.619], [0.573, 6.81, 9.549], [9.531, 5.742, 10.376], [4.742, 5.665, 4.063], [9.615, 1.214, 5.077], [4.624, 2.851, 3.816], [11.034, 9.33, 10.465], [4.158, 9.244, 6.218], [3.233, 3.873, 5.882], [9.486, 4.699, 4.845], [6.365, 6.67, 2.257], [2.506, 11.367, 10.669], [4.981, 0.809, 10.132], [6.356, 2.955, 9.79], [9.755, 3.515, 0.373], [7.159, 4.018, 7.104], [2.284, 4.035, 2.793]], "Si": [[7.784, 9.496, 11.336], [1.831, 7.307, 3.816], [4.157, 7.874, 10.121], [8.096, 0.671, 4.727], [1.945, 5.966, 9.688], [6.046, 6.593, 3.84], [4.363, 9.057, 4.614], [10.028, 4.2, 10.342], [10.331, 8.584, 4.512]], "Ti": [[1.044, 3.037, 8.612], [3.513, 4.282, 4.149], [0.059, 10.971, 9.571], [6.957, 0.975, 10.039], [10.131, 7.462, 10.305]]}}, "structure_relaxed_by_dft": {"cubic_cell_side_angstrom": 11.262, "positions_angstrom": {"Bi": [[4.289, 10.382, 0.5], [9.235, 1.358, 0.839], [6.167, 2.549, 1.982], [10.892, 9.348, 1.412], [0.832, 5.476, 1.314], [0.186, 4.41, 5.024], [3.264, 11.022, 8.504], [6.699, 4.913, 8.929], [5.975, 8.721, 7.263], [3.945, 0.815, 3.867], [4.117, 3.016, 10.191], [0.687, 7.873, 7.419], [8.641, 5.824, 6.32], [11.054, 0.496, 4.6], [5.759, 2.257, 6.961], [9.024, 9.602, 7.301], [1.258, 1.81, 1.524], [3.739, 5.512, 6.894], [9.483, 1.744, 7.952], [8.844, 5.773, 2.814], [4.448, 6.147, 0.955], [7.348, 9.538, 2.931]], "O": [[2.714, 5.09, 10.687], [7.214, 5.925, 4.415], [7.387, 10.314, 5.153], [10.267, 10.91, 8.381], [8.735, 1.27, 9.98], [4.778, 9.986, 3.435], [10.862, 5.892, 6.446], [2.03, 0.442, 2.952], [7.145, 0.859, 7.833], [10.951, 5.471, 3.07], [9.277, 7.888, 3.109], [6.846, 1.271, 0.358], [8.766, 9.966, 0.966], [7.639, 0.475, 3.023], [0.347, 7.92, 4.199], [2.019, 5.889, 4.737], [5.297, 4.031, 0.575], [2.037, 6.965, 2.284], [5.924, 6.617, 7.446], [10.749, 9.445, 5.98], [8.335, 7.944, 10.611], [10.009, 10.068, 3.696], [1.357, 9.82, 8.401], [4.688, 0.964, 1.86], [5.29, 6.596, 10.256], [2.844, 2.015, 8.325], [4.626, 4.37, 8.492], [6.458, 1.631, 4.991], [4.58, 8.9, 8.884], [1.983, 4.736, 7.95], [5.513, 7.846, 4.719], [6.309, 9.399, 0.707], [0.282, 2.587, 6.742], [7.407, 10.214, 9.729], [9.976, 7.934, 8.305], [9.29, 3.717, 8.896], [8.969, 7.874, 5.546], [10.832, 1.728, 2.825], [11.161, 0.298, 0.407], [3.487, 8.138, 11.156], [0.261, 1.593, 9.231], [0.547, 4.213, 9.699], [3.012, 6.795, 8.788], [2.874, 8.354, 4.328], [10.743, 7.262, 0.782], [0.653, 6.761, 9.465], [9.638, 5.635, 10.432], [4.567, 5.603, 3.788], [9.111, 1.106, 5.276], [4.413, 2.94, 3.341], [10.917, 9.276, 10.489], [4.307, 9.575, 6.128], [3.265, 3.676, 5.629], [9.262, 4.603, 4.694], [6.171, 6.952, 2.245], [2.24, 11.149, 10.376], [4.912, 0.28, 10.032], [6.115, 2.651, 9.409], [10.188, 3.32, 0.301], [7.037, 3.925, 7.01], [1.94, 3.885, 2.689]], "Si": [[7.688, 9.356, 11.065], [1.778, 7.244, 3.866], [4.085, 7.605, 9.747], [7.669, 0.594, 4.681], [1.772, 5.55, 9.401], [5.879, 6.537, 3.786], [4.323, 8.975, 4.619], [10.204, 4.145, 10.15], [10.116, 8.569, 4.528]], "Ti": [[1.209, 2.823, 8.246], [3.301, 4.247, 3.932], [0.367, 10.851, 9.726], [6.904, 0.851, 9.807], [10.106, 7.399, 10.256]]}}, "run_times": ["r²SCAN response to a field in our DFT code, 8 runs (97 to 102 atoms): 30 to 38 s each on one H100.", "r²SCAN+rVV10 relaxation in our DFT code, 4 runs (97 to 102 atoms): 67 to 291 s each on 8 vCPUs (AMD EPYC, Intel Xeon).", "r²SCAN+rVV10 force constants in our DFT code, along moves proposed by the learned potential PET-MAD-S 1.6, 4 runs (97 to 102 atoms): 168 to 414 s each on 8 vCPUs (AMD EPYC, Intel Xeon)."]}